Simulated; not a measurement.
{"formula": "Sc2Si2O7", "space_group": "C2/m", "property": "refractive index and optical absorption", "method": {"name": "r²SCAN by independent particles, moved to HSE06's gap, without excitons, local fields, phonons or spin–orbit coupling", "program": "dft", "known_error": "In our tests on 54 crystals with direct gaps over 1.2 eV, it missed the refractive index measured below the gap by 3% on average, while Abbe numbers were about a quarter too high, and absorption near the edge was often only half the measured."}, "notes": ["The onsets share the error of HSE06's gap. In our tests on 19 crystals other than halides to which it gave over 6 eV, HSE06 missed the measured gap, mostly an edge of absorption, by 0.65 eV on average, and was usually too narrow.", "Coordinates of k are in the reciprocal axes of the conventional cell.", "The remaining notes are on the crystal's structure and ground state.", "The gap in r²SCAN is typically 20 to 30% too narrow, by our tests."], "structure": {"cell": {"a": 6.514, "b": 8.499, "c": 4.688, "beta": 102.8}, "sites": [["Sc", "4g", 0, 0.3097, 0], ["Si", "4i", 0.224, 0, 0.408], ["O", "2c", 0, 0, 0.5], ["O", "4i", 0.3939, 0, 0.7205], ["O", "8j", 0.236, 0.1576, 0.2132]], "relaxed_in": "r²SCAN", "starting_structure": "a measured one from the Crystallography Open Database"}, "values": {"refractive_index_at_long_wavelengths": 1.76, "electronic_permittivity": 3.09, "refractive_index_at_589_nm": 1.78, "refractive_index_at_589_nm_by_polarisation": {"along c": 1.74, "along b": 1.79, "perpendicular to the bc plane": 1.8}, "birefringence_at_long_wavelengths": 0.06, "birefringence_at_589_nm": 0.063, "abbe_number": 56, "onset_of_direct_absorption_at_1_per_μm_eV": 6.69, "onset_above_band_gap_eV": 0.31, "onset_of_direct_absorption_at_10_per_μm_eV": 7.07, "direct_absorption_at_589_nm_per_μm": 0, "efficiency_of_an_ideal_solar_cell_0.5_μm_thick_by_direct_absorption_percent": 0.0}, "measured": ["Measured: refractive index 1.793 (thortveitite, single crystal, at 589 nm, middle principal value).", "Measured: refractive index 1.756 (thortveitite, single crystal, at 589 nm, least principal value).", "Measured: refractive index 1.803 (at 589 nm, greatest principal value).", "Measured: refractive index 1.809 (thortveitite, single crystal, at 589 nm, greatest principal value)."], "ground_state": {"method": "r²SCAN", "program": "dft", "energy_above_hull_meV_per_atom": 0, "magnetic_order": "none"}, "notes_on_the_results": {"notes": ["Every transition is moved up by 1.45 eV, which makes the least direct gap 6.58 eV, as in HSE06. The band gap in HSE06 is 6.39 eV, and without phonons nothing is absorbed between the two.", "The transition across r²SCAN's least direct gap, at the zone-boundary point k = (0, 1, 0), is weak: its Kane energy 2|p|²/m is 0.15 eV, as a mean over polarisations. The first transition at that point whose mean Kane energy is 1 eV or more lies 1.84 eV higher.", "Some polarisation reaches 1 per μm at 6.59 eV, and at 6.84 eV all of them do, a spread of 0.25 eV.", "Up to 14 eV, the mean ε₂, smoothed, has peaks of 2.9 at 7.9 eV and 4.6 at 9.8 eV."]}, "run_times": {"this_property": ["HSE06 single point with band energies (11 atoms, 48 k-points, bands at 2 k-points): 15 s on 16 vCPUs (AMD EPYC).", "r²SCAN single point with independent-particle optics, 2 runs (11 atoms, 144 k-points): 6 s (1 k-point for the optics, 30 empty bands) and 2.4 min (40 empty bands) on 4 vCPUs (AMD EPYC).", "Together these used 14 vCPU-minutes."]}}